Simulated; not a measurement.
{"step": "BHF2* → BHF* + F*", "face": "Mo(110)", "about": "Part of a network of reactions for the thermal atomic layer deposition of Mo on itself. The slab was cut from the crystal at rev-vdW-DF2's lattice (a = 3.149 Å), and is 6.7 Å thick, with its lowest 50% of atoms held. In rev-vdW-DF2's tests of this slab with Cl, CO and an adatom, a finer k-mesh than the energies' moved an energy of adsorption by up to 0.03 eV (1.5%), a wider cell (where the site was the same) by 0.02 eV (0.8%), and more held layers by 0.02 eV (0.9%), where the percentages are of those energies' mean size. ", "method": "Plane-wave PAW DFT in our DFT code. rev-vdW-DF2 made the structures and vibrations, from starts that learned potentials proposed, and r²SCAN+rVV10, optB88-vdW and RPBE are single points on those structures. optB88-vdW is close kin to rev-vdW-DF2, so their agreement shows little, and RPBE has no dispersion, so it binds large fragments too weakly. A star marks what is adsorbed. Each fragment is alone in its cell on a clean face, where a film that grows is crowded and rough. Energies are electronic, with no zero-point energy unless they say so. The slab is Mo64, with its lowest 32 atoms held, in a cell of 1.12 nm² by 22.5 Å, with a dipole correction. Its k-mesh is 2×2 shifted for structures and 3×3 for energies, which are extrapolated from a Gaussian smearing of 0.2 eV. Each energy had a search for lower electronic states. rev-vdW-DF2's also tested for a magnet, and the other methods have spin only where it found one. Wavenumbers are with the slab held still, so by the reduced mass the stretch of a bond to one of its atoms is too low, by up to about half where that atom is much the lighter. Reactants and products are each at their lowest found, and apart, from runs that aren't among those timed here. Free molecules and solids were relaxed in rev-vdW-DF2 too, in cells and meshes of their own, and each method has one cutoff for them and the slab. Atoms count as bonded within 1.22 times the sum of their covalent radii plus 0.1 Å, and hollows of different stacking aren't told apart.", "search": "The learned potential PET-MAD began 18 scans and 40 guesses with the bonds half made, and refined the lowest, which it also tried at 24 other places. Another learned potential climbed from 32 copies of the lowest tops. DFT tried 2 of the lowest paths, and a lower one may exist. Moves between sites and conformers are taken to be faster than the step. One calculator jumped between all these structures, which is the likely cause of any warning on its trajectory's energy.", "known_errors": ["Against 15 barriers of small molecules on Ru, Rh, Ir and NiAl, derived from measurements (three are those of functionals that match molecular beams, one of them RPBE), the mean absolute error was 0.41 eV (46% of the mean size) in rev-vdW-DF2, 0.50 (55%) in r²SCAN+rVV10, 0.35 (39%) in optB88-vdW and 0.16 (18%) in RPBE. On average rev-vdW-DF2 put the 7 from the gas 0.56 eV (77%) too low, the 5 splittings on the surface 0.29 eV (31%) too low and the 3 recombinations 0.28 eV (22%) too high. In rev-vdW-DF2, 29 differences between them of over 0.2 eV (0.87 on average) were 58% off, and 86% had the right sign. So rev-vdW-DF2 missed our pass mark (0.2 eV and 25%, with differences under 50% off and 85% right in sign). RPBE met it. Trends between faces are barely tested. No measured case had a halogen, a precursor or a large ligand, or was on Mo or a silicide.", "A random 162 steps were searched again on PET-MAD alone, about three times as hard and from another seed. In rev-vdW-DF2 its top was over 0.1 eV lower (about 14% of a typical barrier) in 24, and that much higher in 11. Only 10 of the lower ones were converged saddles that lead to the products, and those were at most 0.5 eV lower.", "As a test of the program alone, VASP made r²SCAN+rVV10 single points on the same structures for 1099 steps of smaller fragments without spin. Its barriers differed from our DFT code's by a mean 0.004 eV (0.6% of their mean size), and by at most 0.03."], "outcome": "The top is a saddle that was converged on DFT's forces, with a negative curvature along its mode. DFT relaxations from its two sides gave the structures before and after it. Those could stop at 0.05 eV/Å, so either may be a shelf and no true minimum.", "top_above_the_reactants_eV": {"rev-vdW-DF2": 0.31, "r²SCAN+rVV10": 0.33, "optB88-vdW": 0.3, "RPBE": 0.3, "range": "0.03 eV, 10% of their mean size (0.03 eV without RPBE)"}, "top_above_the_free_molecule_eV": {"rev-vdW-DF2": -0.86, "r²SCAN+rVV10": -1.09, "optB88-vdW": -0.82, "RPBE": -0.22, "range": "0.87 eV, 116% of their mean size (0.27 eV without RPBE)", "signs": "agree"}, "reaction_energy_eV": {"rev-vdW-DF2": -0.25, "r²SCAN+rVV10": -0.3, "optB88-vdW": -0.25, "RPBE": -0.28, "range": "0.05 eV, 19% of their mean size (0.05 eV without RPBE)", "signs": "agree"}, "rates": {"about": "By transition-state theory, at kT/h over the highest in free energy of the top and the two sides, with no tunnelling, diffusion or count of equivalent paths. Where two fragments meet, a constant is per site, and is to be multiplied by both coverages. The adsorbate's atoms vibrate harmonically on a rigid slab, with imaginary modes and those under 50 cm⁻¹ raised to that, which understates the entropy of what is loosely bound.", "°C": [200, 300, 400], "forward": {"rev-vdW-DF2_zero_point_change_to_the_top_eV": -0.04, "rev-vdW-DF2_prefactor_over_the_top_at_300_°C_per_s": "6.8e+12", "log10_rate_constant_per_s": {"rev-vdW-DF2": [9.9, 10.5, 10.9], "r²SCAN+rVV10": [9.7, 10.3, 10.7], "optB88-vdW": [10.0, 10.6, 10.9], "RPBE": [10.0, 10.5, 10.9], "range": [0.3, 0.3, 0.2], "range_without_RPBE": [0.3, 0.3, 0.2]}}, "backward": {"rev-vdW-DF2_zero_point_change_to_the_top_eV": 0.01, "rev-vdW-DF2_prefactor_over_the_top_at_300_°C_per_s": "1.5e+12", "log10_rate_constant_per_s": {"rev-vdW-DF2": [6.1, 7.1, 7.9], "r²SCAN+rVV10": [5.4, 6.5, 7.4], "optB88-vdW": [6.1, 7.2, 7.9], "RPBE": [5.9, 6.9, 7.7], "range": [0.7, 0.7, 0.5], "range_without_RPBE": [0.7, 0.7, 0.5]}}, "from_the_gas": {"about": "Of an ideal gas that is trapped at every collision, and then either leaves or takes this step, on 15 sites a nm².", "collisions_per_site_and_s_at_10_Pa": [11000.0, 10000.0, 9600.0], "log10_chance_per_collision": {"rev-vdW-DF2": [0.0, 0.0, 0.0], "r²SCAN+rVV10": [0.0, 0.0, 0.0], "optB88-vdW": [0.0, 0.0, 0.0], "RPBE": [-1.5, -1.9, -2.1], "range": [1.5, 1.9, 2.1], "range_without_RPBE": [0.0, 0.0, 0.0]}}}, "in_rev-vdW-DF2": {"apart": {"BHF2*": "F to 1 Mo (×2); B to 3 Mo; H to 1 Mo", "BHF*": "B to 4 Mo; H to 1 Mo", "F*": "F to 3 Mo"}, "along_the_path": {"before": {"eV_against_the_top_on_the_structures_mesh": -0.21, "parting_B2–F4_Å": 1.44, "bonded": "B to 3 Mo; H to 1 Mo; F to 1 Mo"}, "top": {"eV_against_the_top_on_the_structures_mesh": 0.0, "parting_B2–F4_Å": 1.87, "bonded": "B to 3 Mo; H to 1 Mo; F to 2 Mo"}, "after": {"eV_against_the_top_on_the_structures_mesh": -0.39, "parting_B2–F4_Å": 3.07, "bonded": "B to 3 Mo; H to 1 Mo; F to 3 Mo"}}, "at_the_top": {"bonds_to_the_slab_Å": {"B2–Mo(s)": [2.27, 2.47, 2.64], "H3–Mo(s)": [1.86], "F4–Mo(s)": [2.2, 2.31]}, "own_bonds_Å": {"F1–B2": 1.33, "B2–H3": 1.34, "B2–F4": 1.87}, "bader_charge_e": -0.97, "bader_charges_e": {"F1": -0.83, "B2": 1.06, "H3": -0.47, "F4": -0.73}, "work_function_eV": {"clean": 4.84, "with_it": 5.05}, "d_band_centre_of_the_bonded_atoms_when_clean_eV": -0.21, "largest_move_of_a_slab_atom_Å": 0.11, "wavenumbers_cm-1": "279i 110 115 163 215 308 379 427 686 1218 1490 1601", "structure_Å": "F1 0.00 0.00 3.04; B2 0.26 -0.47 1.82; H3 0.29 -1.81 1.83; F4 2.12 -0.42 1.82; Mo(s) -0.10 -1.80 0.01; Mo(s) -0.93 0.79 0.05; Mo(s) 1.73 0.84 0.06; Mo(s) 2.76 -1.78 0.06"}}, "notes": ["No barrier was sought between the gas and its adsorbed state."], "run_times": ["a search for a fragment's poses with the learned potential PET-MAD (68 atoms): 256 s on 16 vCPUs (Intel Xeon).", "a search for a step's saddles with the learned potential PET-MAD (68 atoms): 448 s on 16 vCPUs (AMD EPYC).", "rev-vdW-DF2 search for a saddle and its ends in our DFT code, with the learned potential PET-MAD choosing the steps (68 atoms): 1,892 s on 16 vCPUs (Intel Xeon).", "rev-vdW-DF2 relaxation of a slab in our DFT code (64 atoms): 29 s on 16 vCPUs (AMD EPYC).", "rev-vdW-DF2 single point on a slab in our DFT code, with a search for lower electronic states, 3 runs (64 to 68 atoms): 19 to 242 s each on 16 vCPUs (AMD EPYC).", "r²SCAN+rVV10 single point on a slab in our DFT code, with a search for lower electronic states, 2 runs (64 to 68 atoms): 123 s each on 16 vCPUs (AMD EPYC).", "optB88-vdW single point on a slab in our DFT code, with a search for lower electronic states, 2 runs (64 to 68 atoms): 37 to 244 s each on 16 vCPUs (AMD EPYC, Intel Xeon).", "RPBE single point on a slab in our DFT code, with a search for lower electronic states, 2 runs (64 to 68 atoms): 32 to 141 s each on 16 vCPUs (AMD EPYC, Intel Xeon).", "searches for saddles and their ends with a learned potential, and not DFT (68 atoms): 13 s on one shared H100.", "rev-vdW-DF2 force constants of an adsorbate by finite differences in our DFT code (68 atoms): 1,631 s on 16 vCPUs (Intel Xeon)."]}